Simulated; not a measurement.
{"material": "amorphous Si₃N₄ on 4H-SiC", "family": "amorphous insulators on GaN and silicon carbide", "design": {"channel": "4H-SiC", "host": "Si", "guest": "Si", "share": 0.4, "nitrogen": 1}, "what": "band alignment of amorphous Si₃N₄ on 4H-SiC(0001)", "method": "The line-up is the mean of 10 stacks in r²SCAN, and the insulator's edges are the median of 4 vibrating cells in dielectric-dependent PBE0. All were quenched with the learned potential PET-MAD. The channel's edges are HSE06's, with spin–orbit coupling. The code is our DFT code, but for the channel's lattice and spin–orbit shift and the permittivity, which are VASP's. The interfaces are abrupt, with no interlayer. A stack has a gap if r²SCAN gives it over 0.3 eV at its one k-point. The others are averaged in, and the barriers are unsound if they are the majority. The optical permittivity is from r²SCAN in VASP.", "check_against_measurements": {"summary": "Barriers for holes were compared with 18 photoemission values from three groups, mostly of simple oxides on GaN. A change of insulator within one group's values was 0.63 eV off, against 1.03 eV for predicting no change, but among the metal oxides alone it was hardly better than predicting no change. Barriers for electrons failed the same check (1.6 eV off, no better than no change), and oxynitrides, the interface's own dipole and the other properties are unchecked.", "properties": {"barrier for holes": {"bar": "missed, with an error in a change of 0.63 eV, where 0.5 was allowed and predicting no change gives 1.03", "least_change_taken_as_resolved": "0.65 eV"}}, "failed": {"barrier for electrons": "an error in a change of 1.63 eV, against a bar of 0.50 and 1.60 for predicting no change"}}, "known_limit": "Against 12 measured cases on GaN and SiC, ten of this method's conduction edges were within about 0.8 eV, as often high as low. MgO's was about 3 eV too low, and that of an oxide of Al and Ti 1.5 eV too high. So a change in the barrier for electrons between insulators was no better than predicting none.", "caveats": ["By our own rule, a cell is partly crystallised if its cations' strongest Bragg peak is over half a perfect crystal's. Glassy ones have 0.15 to 0.4 of it, and some lie between.", "The hybrid's gaps of these glasses can miss those of real films by about 2 eV either way. Silica's is 9.9 eV against a measured 8.9 (Afanas'ev and Stesmans, 2000), and MgO's barriers on GaN are 2.3 eV for holes and 0.1 for electrons, against a measured 1.2 and 2.8 (Supardan and colleagues, 2019)."], "percent_of_stacks_with_a_gap": 70.0, "channel_gap_ev": 3.137, "values": {"electron_barrier_ev": 1.14, "hole_barrier_ev": 0.378, "insulator_gap_ev": 4.655, "density_g_cm3": 2.773, "optical_permittivity": 3.871}, "standard_errors_of_sampling": {"electron_barrier_ev": 0.184, "hole_barrier_ev": 0.152, "insulator_gap_ev": 0.161, "density_g_cm3": 0.028, "optical_permittivity": 0.023}, "partly_crystallised_but_counted_with_the_rest": {"stacks": "1 of 10", "cells_of_the_glass": "0 of 4"}, "definitions": "The barrier for holes is the channel's valence edge less the insulator's, and that for electrons is the insulator's conduction edge less the channel's. By our own rule, the glass's valence edge passes over one filled level for every 20 anions, which in oxides usually puts it 0.2 to 0.7 eV under the highest, and with nitrogen can put it further. Its conduction edge passes over up to as many empty levels that are spread over fewer than ten atoms.", "run_times": ["r²SCAN and HSE06 on the channel's crystal in our DFT code (8 atoms): 8 s on 16 vCPUs (Intel Xeon).", "melt, quench and vibrations of the glass with PET-MAD, 6 runs (133 atoms): 1,193 to 2,616 s each on 4 vCPUs (AMD EPYC, Intel Xeon).", "r²SCAN relaxation of the glass in our DFT code, 4 runs (133 atoms): 79 to 290 s each on 16 vCPUs (AMD EPYC, Intel Xeon).", "levels of the glass in our DFT code, once with HSE06 and twice with dielectric-dependent PBE0, 4 runs (133 atoms): 159 to 554 s each on 16 vCPUs (AMD EPYC).", "r²SCAN relaxation of the glass in our DFT code, with no result, 2 runs: 426 to 489 s each on 16 vCPUs (AMD EPYC, Intel Xeon).", "melt and quench of the insulator on the channel with PET-MAD, 10 runs (302 atoms): 826 to 3,247 s each on 16 vCPUs (AMD EPYC, Intel Xeon).", "r²SCAN relaxation of the stack in our DFT code, 10 runs (398 atoms): 139 to 497 s each on 16 vCPUs (AMD EPYC, Intel Xeon)."]}